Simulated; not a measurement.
{"formula": "LaOBr", "space_group": "P4/nmm", "property": "refractive index and optical absorption", "method": {"name": "r²SCAN by independent particles, moved to HSE06's gap, without excitons, local fields, phonons or spin–orbit coupling", "program": "dft", "known_error": "In our tests on 54 crystals with direct gaps over 1.2 eV, it missed the refractive index measured below the gap by 3% on average, while Abbe numbers were about a quarter too high, and absorption near the edge was often only half the measured."}, "notes": ["r²SCAN misplaces the f levels of La, so the transitions from or to them are unreliable.", "The remaining notes are on the crystal's structure and ground state.", "The gap in r²SCAN is typically 20 to 30% too narrow, by our tests."], "caution": "Some of these results are doubtful; see the notes after them.", "structure": {"origin_choice": 2, "cell": {"a": 4.142, "c": 7.647}, "sites": [["La", "2c", 0.25, 0.25, 0.1572], ["O", "2a", 0.75, 0.25, 0], ["Br", "2c", 0.25, 0.25, 0.6427]], "relaxed_in": "r²SCAN", "starting_structure": "a measured one from the Crystallography Open Database"}, "values": {"refractive_index_at_long_wavelengths": 2.02, "electronic_permittivity": 4.08, "refractive_index_at_589_nm": 2.06, "refractive_index_at_589_nm_by_polarisation": {"across c": 2.08, "along c": 2.03}, "birefringence_at_long_wavelengths": 0.047, "birefringence_at_589_nm": 0.049, "abbe_number": 36, "onset_of_direct_absorption_at_1_per_μm_eV": 5.95, "onset_above_band_gap_eV": 0.65, "onset_of_direct_absorption_at_10_per_μm_eV": 6.23, "direct_absorption_at_589_nm_per_μm": 0, "efficiency_of_an_ideal_solar_cell_0.5_μm_thick_by_direct_absorption_percent": 0.0}, "measured": ["The measured optical gap is 5.35 eV, at an unstated temperature, by diffuse reflectance, on a powder, taken here to be of the form with space group P4/nmm (Park and co-authors).", "A measured optical gap includes the effect of vibrations, which usually narrow it, by as much as 1 eV in the widest gaps. The exciton's binding lowers it too, and only some calculations include that. It can lie above a calculated one where the gap is indirect or forbidden, or where it is read from a Tauc plot, which depends on the kind of transition that is assumed.", "Measured on LaOBr (tetragonal, P4/nmm): refractive index 2 (Tb- or Tm-doped phosphor)."], "ground_state": {"method": "r²SCAN", "program": "dft", "energy_above_hull_meV_per_atom": 0, "magnetic_order": "none"}, "notes_on_the_results": {"notes": ["Every transition is moved up by 1.00 eV, which makes the least direct gap 5.30 eV, as in HSE06. That is also its band gap.", "The transition across r²SCAN's least direct gap, at Γ, is forbidden or nearly so: its Kane energy 2|p|²/m is under 0.01 eV. The first transition at that point whose mean Kane energy is 1 eV or more lies 1.06 eV higher.", "Direct absorption that is under 1 per μm, but can still matter in a thick piece, begins at the least direct gap of 5.30 eV.", "Some polarisation reaches 1 per μm at 5.94 eV, and at 6.18 eV all of them do, a spread of 0.25 eV. By axis, it is first reached at 5.94 eV across c and 6.18 eV along c.", "Up to 12 eV, the mean ε₂, smoothed, has peaks of 6.6 at 6.8 eV, 5.9 at 8.1 eV and 7.4 at 9.6 eV.", "Spin–orbit coupling, which is left out, narrows the least direct gap by 0.17 eV, and may move the onsets by as much.", "The onsets share the error of HSE06's gap. In our tests on crystals other than halides to which it gave 4 to 6 eV, HSE06 missed 14 measured band gaps by 0.4 eV on average, nearly always too narrow, and 28 edges of absorption by as much, either way."]}, "run_times": {"this_property": ["HSE06 single point with band energies (6 atoms, 75 k-points, bands at 2 k-points): 9 s on 16 vCPUs (AMD EPYC).", "r²SCAN single point with independent-particle optics, 2 runs (6 atoms, 128 k-points): 8 s (1 k-point for the optics, 38 empty bands) and 52 s (50 empty bands) on 4 vCPUs (AMD EPYC).", "Together these used 6.4 vCPU-minutes."]}}